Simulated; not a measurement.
{"formula": "Ra2GdUO6", "space_group": "Fm-3m", "property": "relaxed structure and formation energy", "method": {"name": "r²SCAN+U (U = 1 eV on uranium)", "program": "dft", "known_error": "On oxides and halides of Ce and uranium in our tests, it missed measured formation enthalpies by 0.04 eV per atom on average."}, "notes": ["DFT took every step of the relaxation. No distortion of lower symmetry was looked for, except any that an order of spins or orbitals brings, so the crystal may be unstable against one.", "The values with spin–orbit coupling rest on a further run, with no atom moved and the spins started along c. All the others leave it out.", "The hull is built from a list of measured and predicted phases of these elements, in the same method. Most of those were relaxed by a learned potential and then loosely by DFT, which in a few left the potential's cell as it was.", "The energies of the metals with a U, and of O₂, F₂ and Cl₂, each have a shift that is fitted to measured formation enthalpies.", "Our list of phases has no other structure of this formula, so none was compared.", "Nearly all the compounds of Ra from which the hull is built are copies of like elements' compounds, so a missing competing phase is likelier than usual.", "The moments on uranium are the spins alone, without the orbital moment, which opposes the spin and is usually as large or larger. The real moments on uranium, and their order, may be quite different, or they may vanish.", "Radium and uranium have no stable isotopes, so this crystal is radioactive.", "Its gap is called direct or indirect in the zone of the magnetic cell, which is twice as large as the crystal's primitive cell and folds its bands.", "The formation energy isn't corrected for spin–orbit coupling.", "In our tests on UO₂, CeO₂ and CeF₃, the gap in r²SCAN+U was about 1 to 3 eV too narrow (against the measured gaps in Chen and Kaltsoyannis, J. Phys. Chem. C 126, 11426, 2022; Lukens et al., Chemical Science, 2023; and Itoh et al., Journal of Luminescence, 2009).", "With spin–orbit coupling a gap in r²SCAN+U is usually too narrow, so it needn't be nearer the real one than the gap without.", "r²SCAN+U can choose the wrong magnetic order, or give one to a crystal that really has none."], "caution": "Some of these results are doubtful; see the notes after them.", "values": {"formation_energy_eV_per_atom": -3.496, "energy_above_hull_meV_per_atom": 0, "band_gap_eV": 2.87, "gap_is_direct": false, "least_direct_gap_eV": 2.88, "density_g_per_cm3": 8.96, "volume_Å3_per_atom": 17.48, "magnetic_order": "antiferromagnetic", "kind_of_order_is_decided_in_this_method": false, "net_moment_μB_per_formula_unit": 0.0, "band_gap_with_spin_orbit_eV": 2.6, "dimensions_of_bonding": 3, "is_polar": false, "nearest_neighbours_Å": {"U–O": 2.15, "Gd–O": 2.28, "Ra–O": 3.14}, "neighbours": {"Ra": "12 O at 3.14 Å [RaO₁₂ cuboctahedron]", "Gd": "6 O at 2.28 Å [GdO₆ octahedron]", "U": "6 O at 2.15 Å [UO₆ octahedron]", "O": "1 U at 2.15 Å, 1 Gd at 2.28 Å and 4 Ra at 3.14 Å"}, "shortest_distances_of_other_pairs_Å": {"Ra–Gd": 3.84, "Ra–U": 3.84}, "lowest_mixture_of_other_formulas": [{"formula": "Ra17U11O42", "space_group": "P-1", "share_of_atoms": 0.438, "formation_energy_eV_per_atom": -3.324, "structure_is_by_analogy": true}, {"formula": "Ra3UO6", "space_group": "P2_1/c", "share_of_atoms": 0.312, "formation_energy_eV_per_atom": -3.179, "structure_is_by_analogy": true}, {"formula": "Gd2O3", "space_group": "Ia-3", "share_of_atoms": 0.25, "formation_energy_eV_per_atom": -3.81, "structure_is_from": "the Materials Project"}], "energy_above_that_mixture_meV_per_atom": -96}, "structure": {"cell": {"a": 8.876}, "sites": [["Ra", "8c", 0.25, 0.25, 0.25], ["Gd", "4a", 0, 0, 0], ["U", "4b", 0.5, 0.5, 0.5], ["O", "24e", 0.2572, 0, 0]], "relaxed_in": "r²SCAN+U (U = 1 eV on uranium)", "before_relaxation": {"source": "a guess, made by putting other elements into another crystal's structure, with its cell estimated from like compounds, by learned potentials and a fit to DFT's volumes", "space_group": "Fm-3m", "cell": {"a": 8.908}, "sites": [["Ra", "8c", 0.25, 0.25, 0.25], ["Gd", "4a", 0, 0, 0], ["U", "4b", 0.5, 0.5, 0.5], ["O", "24e", 0.257, 0, 0]]}}, "notes_on_the_results": {"notes": ["The lowest orders that were compared lie within 1 meV per magnetic atom of each other, so in this method the crystal would order only below about 10 K, if at all, unless other pairs of spins couple more strongly.", "Through its 12 O, Ra shares faces with 6 Ra, 4 Gd and 4 U, and corners with 12 Ra. Through its 6 O, Gd shares faces with 8 Ra, and corners with 6 U. Through its 6 O, U shares faces with 8 Ra, and corners with 6 Gd.", "The formation energy is relative to bcc Ra, ferromagnetic hcp Gd, uranium's fitted energy and O₂'s fitted energy.", "The relaxed crystal is itself among the listed phases, one built by analogy with a form of Ba₂GdUO₆.", "The magnetic order is undecided, since the lowest states are too close to rank with confidence.", "Occupations of the f shells' natural orbitals, out of 1 for each spin, with U = 1 eV on uranium: U, majority 1.00, 0.23 × 3, 0.08 × 3 and minority 0.18 × 3, 0.08 × 3, 0.00. These 5f orbitals are found without spin–orbit coupling, which would mix them, so the real states are combinations of them.", "The electrons with a U may settle in several states, and this is the lowest that a search found in this cell."]}, "run_times": {"relaxation_and_ground_state": ["r²SCAN+U single point, 12 runs (spin-polarised): from 13 s (10 atoms, 4×4×4 k-mesh, light settings) to 3.5 min (40 atoms, 16 k-points, light settings) on 4 vCPUs (Intel Xeon), summing to 9.5 min.", "r²SCAN+U single point (20 atoms, 108 k-points, spin-polarised): 42 s on 16 vCPUs (Intel Xeon).", "r²SCAN+U search for the lowest filling of the orbitals, 2 runs (16 k-points, spin-polarised, light settings): 69 s (20 atoms) and 1.9 min (10 atoms) on 4 vCPUs (Intel Xeon).", "r²SCAN+U relaxation (10 atoms, 4×4×4 k-mesh, spin-polarised, 4 steps): 88 s on 4 vCPUs (Intel Xeon).", "r²SCAN+U single point with band energies, 2 runs (20 atoms, 108 k-points, spin-polarised): 80 s (bands at 28 k-points) and 96 s (bands at 40 k-points) on 16 vCPUs (Intel Xeon).", "r²SCAN+U single point with band energies (20 atoms, 25 k-points, bands at 10 k-points, spin-polarised): 2.0 min on 4 vCPUs (Intel Xeon).", "r²SCAN+U+SOC single point with band energies, 2 runs (20 atoms, 25 k-points): 8.0 min (bands at 10 k-points) and 59 min (with a search for the band edges over many further k-points) on 16 vCPUs (Intel Xeon).", "Together these used 20 vCPU-hours."]}}